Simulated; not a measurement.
{"material": "amorphous SiO₂/largely crystalline HfO₂ with an oxide layer of 75% Ta and 25% Li", "family": "dipole layers between amorphous silica and largely crystalline hafnia", "design": {"dopant": "Li", "codopant": "Ta", "share": 75}, "added_cations_1e14_per_cm2": {"Li": 1.81, "Ta": 5.44}, "method": "Learned potentials made this structure. NEP89 quenched the two films, and PET-MAD relaxed them, and then, with every mass set to 25 u, melted the middle of the stack at 5000 K, held it at 3200 K for 4.5 ps, cooled it to 1400 K in 9 ps and then to 100 K, and relaxed it. r²SCAN at 500 eV (PAW, Γ point, dipole correction) then relaxed it for up to 12 steps, towards 0.12 eV/Å. Atoms tagged 0 stayed where the potentials put them, and those tagged 2 moved as one body. The undoped stacks' and crystalline oxides' values were calculated beforehand in the DFT code, with the same PAW files. A threshold shift is the vacuum step of a blank, which is the same stack with a layer of HfO₂, less this stack's.", "check_against_measurements": "This method missed its check: for six elements, differences between mean shifts were 0.32 V off, where 0.25 was allowed and predicting no change gives 0.44. That supports a large change's direction, and not its size. The other quantities are unchecked. No measured shift was compared for Li.", "limits": "There is no silicon channel, gate metal or fixed charge, and the layer was put at the interface by hand. The potentials have no explicit long-range electrostatics. PET-MAD's energies favour large dipoles more than r²SCAN's do, so it probably exaggerates differences between layers. The slab's free faces can set its gap. The melt's height is fixed by an assumed volume for each oxide, which the added thickness mostly repeats.", "note": "This is one small glass. Its step scatters from glass to glass by 0.6 to 1.2 V, depending on the layer, so only the mean of many is a prediction. A state's shares are as the DFT code divides it among the atoms, and another division would give other shares.", "zero_of_the_shifts": "The blank only adds HfO₂ to HfO₂, which should shift nothing, yet its vacuum step lies 0.26 ± 0.05 V from that of the stack with no layer, for an unknown cause. So the zero of these shifts is unsure by about that much, and those from the blank were mostly more negative than the measured ones.", "threshold_shift_of_all_cells_V": {"mean": -0.517, "standard_error": 0.08, "cells": 126, "mean_from_the_stack_with_no_layer": -0.257}, "r2SCAN": {"vacuum_step_hafnia_less_silica_eV": -2.142, "slab_gap_eV": 3.697, "highest_filled_state_shares": {"Si": 0.03, "O": 0.95, "Hf": 0.0, "Ta": 0.01, "Li": 0.01}, "lowest_empty_state_shares": {"Si": 0.0, "O": 0.39, "Hf": 0.59, "Ta": 0.02, "Li": 0.0}, "threshold_shift_V": 0.662, "largest_force_left_eV_per_angstrom": 0.082, "dopants": {"Li": {"effective_coordination_number": 3.42, "oxygen_bond_angstrom": 1.925, "share_of_its_oxygens_on_Si": 0.43, "share_of_its_oxygens_on_Hf": 0.29}, "Ta": {"effective_coordination_number": 4.82, "oxygen_bond_angstrom": 1.919, "share_of_its_oxygens_on_Si": 0.33, "share_of_its_oxygens_on_Hf": 0.42}}, "Si_O_Si_bridges": 44, "oxygens_on_one_Si": 9, "O_O_bonds": 0}, "structure_from_the_learned_potentials": {"cell_angstrom": [10.5, 10.5, 29.0], "elements": "Si O Si O O O O O O Si O O Si O O O Si O O O Si O O O Si O O O O O Si O Si Si Si Si Si Si O O O O O Si Si O O O Si O O Si O Si Si O O Si O Si O O O O Si O O O O O Si O O Hf O O O O O O O O Hf Hf O Hf O O Hf O O O O O O O O O Hf Hf Hf Hf Hf Hf Hf O Hf O O O O O Hf Hf Hf Hf O O O Hf O O O Hf O O O Hf O O O O O Hf Hf O O O O Hf O Hf O O O O Ta O O O O Ta O O O Li Ta O Ta Li O O Ta O Ta O O O", "tags": "001010011000010001111111000001010000111000110110110101100110010001101110211221221112112121212112221212111221111211212211222211222212122112121221111111111111111111111111", "positions_angstrom": [[4.132, 8.754, 5.77], [2.688, 8.373, 5.069], [10.364, 8.137, 12.687], [7.721, 10.191, 6.132], [1.04, 7.722, 13.737], [3.812, 10.216, 6.378], [1.936, 1.716, 5.889], [4.254, 4.137, 10.36], [4.336, 10.071, 9.486], [5.612, 3.394, 6.482], [0.353, 2.418, 7.979], [10.269, 0.332, 6.485], [8.254, 7.881, 8.306], [9.138, 2.834, 10.146], [8.756, 3.938, 7.741], [3.432, 5.638, 8.189], [9.342, 2.672, 8.572], [3.705, 1.819, 10.762], [4.13, 9.411, 11.967], [6.25, 2.883, 10.638], [4.402, 8.805, 10.489], [6.331, 5.494, 9.434], [0.253, 1.672, 11.805], [1.342, 6.169, 9.639], [0.407, 1.832, 6.44], [3.043, 1.366, 8.158], [9.001, 9.326, 8.289], [4.945, 4.82, 6.059], [0.233, 7.231, 5.39], [10.268, 6.913, 11.617], [9.237, 6.753, 5.828], [3.3, 7.736, 9.939], [8.638, 3.799, 6.114], [2.546, 6.866, 8.814], [3.883, 5.871, 6.634], [1.753, 7.31, 5.916], [0.859, 5.824, 11.134], [9.978, 3.046, 11.516], [1.828, 0.194, 10.223], [9.83, 2.774, 5.613], [2.514, 5.866, 5.738], [5.71, 3.415, 8.086], [6.199, 0.716, 16.645], [3.888, 0.2, 12.936], [7.04, 8.724, 5.912], [5.186, 5.26, 19.76], [2.31, 0.529, 12.844], [8.46, 1.379, 8.094], [5.662, 4.016, 9.572], [0.268, 9.534, 11.972], [4.424, 7.41, 6.658], [7.722, 8.38, 14.466], [5.634, 8.903, 5.108], [6.755, 6.696, 10.428], [1.161, 0.35, 11.705], [9.16, 6.843, 7.451], [8.917, 5.226, 5.401], [3.238, 0.781, 9.638], [8.096, 7.333, 9.797], [3.354, 1.25, 6.59], [6.888, 8.104, 7.434], [0.405, 4.296, 11.146], [7.098, 3.296, 5.817], [4.581, 2.198, 6.078], [8.854, 0.055, 7.244], [4.984, 1.452, 12.729], [4.945, 2.588, 15.403], [1.863, 7.658, 7.535], [8.91, 8.307, 13.359], [5.764, 7.969, 10.491], [4.837, 2.795, 11.529], [8.114, 7.74, 5.166], [9.246, 1.555, 23.877], [7.178, 1.536, 18.257], [8.512, 1.97, 16.579], [6.437, 1.552, 23.927], [9.247, 5.057, 23.875], [8.065, 8.623, 20.326], [1.507, 3.304, 22.116], [4.002, 8.553, 23.878], [5.767, 2.929, 18.812], [8.157, 5.112, 20.375], [10.021, 8.684, 17.051], [0.041, 10.302, 23.504], [0.08, 5.326, 19.66], [3.944, 3.447, 19.656], [3.997, 1.56, 23.873], [3.439, 3.84, 17.693], [7.874, 1.554, 22.404], [6.209, 4.958, 16.924], [4.038, 6.803, 21.918], [4.303, 5.434, 14.99], [9.253, 8.555, 23.878], [5.917, 0.054, 19.134], [5.218, 8.19, 19.65], [3.994, 5.057, 23.879], [6.436, 5.053, 23.929], [4.032, 3.31, 21.918], [6.867, 4.869, 18.82], [5.291, 6.804, 23.504], [6.81, 8.708, 18.591], [2.626, 5.055, 22.402], [9.843, 3.496, 19.701], [9.363, 6.84, 19.829], [3.733, 6.776, 19.826], [6.757, 3.304, 22.115], [0.044, 6.804, 23.5], [3.371, 9.83, 17.839], [3.398, 6.912, 17.828], [8.065, 1.352, 20.221], [9.049, 4.903, 15.777], [9.283, 3.303, 21.921], [0.393, 4.994, 16.412], [10.412, 1.738, 16.912], [7.874, 5.054, 22.404], [4.035, 10.157, 19.742], [9.286, 10.302, 21.92], [1.188, 5.054, 23.926], [6.913, 9.762, 14.321], [9.457, 10.359, 19.863], [1.187, 1.553, 23.931], [6.443, 8.555, 23.93], [6.76, 10.303, 22.112], [5.287, 3.304, 23.502], [4.92, 4.004, 12.696], [8.261, 3.403, 18.556], [6.762, 6.805, 22.118], [5.294, 10.302, 23.502], [1.51, 10.304, 22.116], [4.037, 10.301, 21.921], [7.822, 6.795, 18.44], [9.287, 6.805, 21.918], [0.305, 6.876, 16.997], [2.63, 8.555, 22.404], [2.623, 1.554, 22.405], [3.243, 1.552, 20.102], [2.752, 5.003, 20.288], [1.513, 6.806, 22.11], [10.322, 8.571, 19.114], [0.037, 3.303, 23.504], [10.453, 1.459, 19.127], [7.879, 8.554, 22.405], [1.194, 8.552, 23.927], [2.784, 8.564, 20.313], [0.02, 2.876, 15.256], [3.129, 7.994, 15.174], [4.649, 4.141, 16.286], [2.081, 5.86, 12.196], [1.758, 5.269, 15.001], [0.415, 10.337, 16.554], [0.454, 3.541, 17.832], [3.902, 8.368, 16.811], [6.871, 6.02, 11.888], [8.457, 8.294, 15.925], [7.456, 1.863, 14.21], [7.52, 6.021, 15.856], [2.609, 6.578, 13.952], [7.032, 4.439, 14.412], [8.616, 3.275, 14.667], [3.73, 5.526, 11.412], [4.293, 6.684, 12.918], [8.394, 10.096, 18.129], [5.959, 0.856, 14.838], [6.753, 7.081, 14.391], [5.832, 5.563, 13.419], [5.746, 8.322, 16.89], [9.175, 3.456, 12.87], [4.293, 10.395, 14.484]]}, "structure_after_r2SCAN": {"cell_angstrom": [10.5, 10.5, 29.0], "elements": "Si O Si O O O O O O Si O O Si O O O Si O O O Si O O O Si O O O O O Si O Si Si Si Si Si Si O O O O O Si Si O O O Si O O Si O Si Si O O Si O Si O O O O Si O O O O O Si O O Hf O O O O O O O O Hf Hf O Hf O O Hf O O O O O O O O O Hf Hf Hf Hf Hf Hf Hf O Hf O O O O O Hf Hf Hf Hf O O O Hf O O O Hf O O O Hf O O O O O Hf Hf O O O O Hf O Hf O O O O Ta O O O O Ta O O O Li Ta O Ta Li O O Ta O Ta O O O", "tags": "001010011000010001111111000001010000111000110110110101100110010001101110211221221112112121212112221212111221111211212211222211222212122112121221111111111111111111111111", "positions_angstrom": [[4.132, 8.754, 5.77], [2.688, 8.373, 5.069], [10.46, 8.125, 12.719], [7.721, 10.191, 6.132], [1.148, 7.715, 13.759], [3.812, 10.216, 6.378], [1.936, 1.716, 5.889], [4.291, 4.111, 10.372], [4.389, 10.061, 9.473], [5.612, 3.394, 6.482], [0.353, 2.418, 7.979], [10.269, 0.332, 6.485], [8.254, 7.881, 8.306], [9.181, 2.855, 10.152], [8.756, 3.938, 7.741], [3.432, 5.638, 8.189], [9.342, 2.672, 8.572], [3.779, 1.788, 10.758], [4.167, 9.403, 11.966], [6.305, 2.874, 10.618], [4.428, 8.795, 10.48], [6.353, 5.485, 9.44], [0.307, 1.656, 11.791], [1.35, 6.171, 9.65], [0.407, 1.832, 6.44], [3.043, 1.366, 8.158], [9.001, 9.326, 8.289], [4.945, 4.82, 6.059], [0.233, 7.231, 5.39], [10.322, 6.892, 11.668], [9.237, 6.753, 5.828], [3.308, 7.746, 9.931], [8.638, 3.799, 6.114], [2.546, 6.866, 8.814], [3.883, 5.871, 6.634], [1.753, 7.31, 5.916], [0.917, 5.818, 11.155], [10.039, 3.035, 11.509], [1.893, 0.174, 10.238], [9.83, 2.774, 5.613], [2.514, 5.866, 5.738], [5.71, 3.415, 8.086], [6.348, 0.677, 16.649], [3.953, 0.2, 12.935], [7.04, 8.724, 5.912], [5.38, 5.2, 19.791], [2.376, 0.546, 12.857], [8.46, 1.379, 8.094], [5.692, 4.004, 9.569], [0.353, 9.52, 12.005], [4.424, 7.41, 6.658], [7.82, 8.34, 14.509], [5.634, 8.903, 5.108], [6.788, 6.682, 10.429], [1.23, 0.342, 11.715], [9.16, 6.843, 7.451], [8.917, 5.226, 5.401], [3.288, 0.769, 9.627], [8.12, 7.336, 9.805], [3.354, 1.25, 6.59], [6.888, 8.104, 7.434], [0.487, 4.282, 11.194], [7.098, 3.296, 5.817], [4.581, 2.198, 6.078], [8.854, 0.055, 7.244], [5.057, 1.44, 12.726], [5.073, 2.548, 15.435], [1.863, 7.658, 7.535], [9.026, 8.306, 13.425], [5.776, 7.936, 10.506], [4.904, 2.775, 11.521], [8.114, 7.74, 5.166], [9.486, 1.501, 23.887], [7.345, 1.472, 18.244], [8.683, 1.92, 16.573], [6.677, 1.498, 23.938], [9.487, 5.003, 23.885], [8.266, 8.574, 20.335], [1.747, 3.25, 22.126], [4.242, 8.499, 23.888], [5.94, 2.875, 18.811], [8.358, 5.055, 20.383], [10.163, 8.636, 17.033], [0.281, 10.248, 23.514], [0.259, 5.266, 19.637], [4.136, 3.398, 19.654], [4.237, 1.506, 23.883], [3.602, 3.819, 17.716], [8.114, 1.5, 22.415], [6.346, 4.954, 16.964], [4.278, 6.749, 21.929], [4.419, 5.403, 15.01], [9.493, 8.501, 23.888], [6.11, -0.0, 19.147], [5.417, 8.14, 19.673], [4.234, 5.003, 23.889], [6.676, 4.999, 23.939], [4.272, 3.256, 21.929], [7.05, 4.813, 18.833], [5.531, 6.75, 23.514], [6.99, 8.643, 18.584], [2.866, 5.001, 22.413], [10.015, 3.43, 19.666], [9.554, 6.781, 19.825], [3.934, 6.723, 19.833], [6.997, 3.25, 22.125], [0.284, 6.75, 23.51], [3.536, 9.795, 17.862], [3.568, 6.873, 17.848], [8.277, 1.307, 20.234], [9.168, 4.87, 15.756], [9.523, 3.249, 21.931], [0.513, 4.949, 16.361], [10.59, 1.694, 16.846], [8.114, 5.0, 22.414], [4.232, 10.103, 19.746], [9.526, 10.248, 21.93], [1.427, 5.0, 23.936], [6.98, 9.703, 14.356], [9.642, 10.308, 19.858], [1.427, 1.499, 23.942], [6.683, 8.501, 23.94], [7.0, 10.249, 22.122], [5.526, 3.25, 23.512], [5.018, 3.983, 12.693], [8.42, 3.344, 18.551], [7.002, 6.751, 22.128], [5.534, 10.248, 23.513], [1.75, 10.25, 22.126], [4.277, 10.247, 21.931], [7.996, 6.737, 18.456], [9.527, 6.751, 21.928], [0.448, 6.829, 16.958], [2.869, 8.501, 22.414], [2.863, 1.5, 22.415], [3.447, 1.499, 20.138], [2.953, 4.955, 20.304], [1.753, 6.752, 22.12], [10.49, 8.52, 19.092], [0.277, 3.249, 23.514], [10.625, 1.4, 19.081], [8.118, 8.5, 22.416], [1.433, 8.498, 23.937], [2.989, 8.508, 20.329], [0.136, 2.847, 15.209], [3.248, 7.957, 15.199], [4.805, 4.117, 16.302], [2.171, 5.884, 12.184], [1.877, 5.215, 14.955], [0.555, 10.27, 16.512], [0.575, 3.5, 17.788], [4.05, 8.334, 16.822], [6.941, 6.003, 11.889], [8.543, 8.252, 15.976], [7.551, 1.813, 14.214], [7.637, 5.966, 15.853], [2.71, 6.563, 13.951], [7.105, 4.384, 14.463], [8.711, 3.232, 14.667], [3.813, 5.514, 11.418], [4.4, 6.66, 12.937], [8.553, 10.048, 18.138], [6.056, 0.818, 14.843], [6.872, 7.029, 14.402], [5.93, 5.528, 13.427], [5.891, 8.276, 16.905], [9.224, 3.428, 12.864], [4.365, 10.39, 14.485]]}, "run_times": ["melt and quench of 2 cells with the learned potential PET-MAD, 64 runs (168 atoms): 2,199 to 11,601 s each on 4 vCPUs (AMD EPYC, Intel Xeon).", "r²SCAN relaxation, 127 runs (168 atoms): 124 to 690 s each on 16 vCPUs (AMD EPYC, Intel Xeon).", "HSE06 single point, 4 runs (168 atoms): 436 to 1,161 s each on 16 vCPUs (AMD EPYC, Intel Xeon)."]}